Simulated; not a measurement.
{"formula": "Ca2InRhO6", "space_group": "P2_1/c", "property": "magnetic ordering temperature, exchange couplings and magnons", "method": {"name": "r²SCAN fit to collinear orders' energies, with a classical Monte Carlo", "program": "The DFT code and UppASD 6.0.2", "known_error": "On insulators in our tests, it came within a quarter of the measured ordering temperature for 8 of 17, and was mostly too high."}, "notes": ["The couplings are from the energies of collinear orders, with the relaxed crystal held. 17 runs were made, in cells of up to 40 atoms. The k-meshes have 36 to 72 points.", "The Curie–Weiss temperature is much rougher than an ordering temperature, and can have the wrong sign where couplings compete.", "With the same couplings, quantum spins S would have mean-field and Curie–Weiss temperatures (S + 1)/S times as large as these classical ones.", "The remaining notes are on the crystal's structure and ground state.", "r²SCAN can choose the wrong magnetic order, or give one to a crystal that really has none."], "caution": "Some of these results are doubtful; see the notes after them.", "values": {"neel_temperature_K": null}, "structure": {"cell": {"a": 5.442, "b": 5.697, "c": 9.481, "beta": 124.3}, "sites": [["Ca", "4e", 0.2639, 0.0602, 0.7498], ["In", "2a", 0, 0, 0], ["Rh", "2d", 0.5, 0, 0.5], ["O", "4e", 0.1531, 0.045, 0.2602], ["O", "4e", 0.2625, 0.6842, 0.0491], ["O", "4e", 0.3771, 0.2102, 0.0616]], "relaxed_in": "r²SCAN", "starting_structure": "a calculated one from the Alexandria database"}, "ground_state": {"method": "r²SCAN", "program": "dft", "energy_above_hull_meV_per_atom": 45, "magnetic_order": "antiferromagnetic"}, "notes_on_the_results": {"notes": ["The fit is too poor for any of the figures below to be given as a value. Such a misfit comes from couplings of more than two spins, from orbitals that are filled differently in different orders, or from longer couplings than could be fitted.", "They are fitted to E = −Σ J e·e over pairs of unit vectors, so a positive J favours parallel spins. There are 6 couplings, out to 7.9 Å, which take in those of longer bonds. Of the couplings, 4 are too small to tell from none, and taken as none. The fit has no separate term for one bond within that reach, at 7.88 Å, so its coupling is either missing or taken in by others. The fit misses the energies by 0.56 meV per spin, where those energies span 5.1 meV per spin. The spins are Rh 2.0 μB, by the orders' net moments.", "The chief couplings in meV, each with the first atom's number of such neighbours and how their spins lie: Rh–Rh −1.32 (2 at 5.44 Å, opposed), −0.97 (2 at 5.70 Å, opposed).", "All of one atom's couplings add up to: Rh +4.59 meV. In such a sum each counts as positive where it favours this order. In the model, parallel spins lie 4.6 meV per spin above this order, with the structure held.", "In the model this order is stable against every small turn, so no spiral, canting or other order lies lower.", "In a classical Monte Carlo (UppASD) it orders at 7.6 K, against 18 K in mean field. In one direction its order has next to no stiffness, since its layers or chains are hardly coupled or since couplings cancel, and a lone layer or chain of such spins never quite orders. So the Monte Carlo's figure is only an estimate: the temperature at which the order spreads across the finite sample that was simulated, or across one of its layers. Whether and where the real crystal orders would depend on its anisotropy and on quantum fluctuations, which are left out. The Curie–Weiss temperature is −18 K for these classical spins.", "Magnons, by UppASD's linear spin-wave theory without anisotropy: their band is 4.6 meV wide, and long waves travel at 2.8 km/s in the fastest direction. The long waves' speed in the slowest direction couldn't be settled.", "The remaining notes are on the crystal's structure and ground state.", "Without a U, the gap in r²SCAN of a compound with moments on an open d shell can be several times too narrow.", "The ground state leaves out spin–orbit coupling, which is strong on Rh, and can change or remove the moments, and with them the order and any gap."]}, "run_times": {"this_property": ["r²SCAN single point, 17 runs (spin-polarised): from 12 s (20 atoms, 72 k-points) to 36 s (40 atoms, 36 k-points) on 16 vCPUs (AMD EPYC), summing to 6.3 min.", "UppASD, classical Heisenberg Monte Carlo temperature scan with the model's ground state and spin waves (4 spins and 8 couplings per cell, supercells of some thousands of spins): 50 s on 16 vCPUs (AMD EPYC).", "Together these used 1.9 vCPU-hours."]}}